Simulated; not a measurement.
{"formula": "Rb2Nb2P2S11", "space_group": "P2_1/m", "property": "spin–orbit splittings at the band edges", "method": {"name": "r²SCAN with spin–orbit coupling", "program": "dft", "known_error": "In our tests on 11 semiconductors with no atom heavier than tellurium, r²SCAN's split-off energies were typically 5% under the measured ones (in Carrier and Wei, arXiv:cond-mat/0403409), while its gaps are usually too narrow, and its spin splittings have had only one test against measurement (Sakano et al., arXiv:1205.3005)."}, "notes": ["The bands, and so the gap, were made self-consistent with spin–orbit coupling, with no atom moved.", "The crystal has an inversion, which with time reversal keeps every level twofold, so no band's spins are split.", "Coordinates of k are in the reciprocal axes of the conventional cell.", "The remaining notes are on the crystal's structure and ground state.", "The gap in r²SCAN+rVV10 is typically 20 to 30% too narrow, by our tests."], "structure": {"cell": {"a": 6.738, "b": 7.045, "c": 18.313, "beta": 97.98}, "sites": [["Rb", "2e", 0.2272, 0.25, 0.0091], ["Rb", "2e", 0.255, 0.25, 0.4955], ["Nb", "4f", 0.2996, 0.0497, 0.7444], ["P", "2e", 0.6885, 0.25, 0.3955], ["P", "2e", 0.7965, 0.25, 0.1237], ["S", "2e", 0.0512, 0.25, 0.6839], ["S", "2e", 0.4392, 0.25, 0.8488], ["S", "2e", 0.5377, 0.25, 0.1759], ["S", "2e", 0.6127, 0.25, 0.7686], ["S", "2e", 0.7316, 0.25, 0.0139], ["S", "2e", 0.7742, 0.25, 0.5033], ["S", "2e", 0.9055, 0.25, 0.3264], ["S", "4f", 0.0448, 0.5157, 0.8364], ["S", "4f", 0.4887, 0.5204, 0.6396]], "relaxed_in": "r²SCAN+rVV10", "starting_structure": "a measured one from the Crystallography Open Database"}, "values": {"r²SCAN_gap_without_the_coupling_eV": 1.37, "r²SCAN_gap_with_the_coupling_eV": 1.37, "valence_top_at": "Γ", "conduction_bottom_at": "near k = (0.04, 0, −0.17)", "valence_spin_splitting_meV": 0, "valence_spin_splitting_coefficient_α_eV_Å": 0, "conduction_spin_splitting_meV": 0, "conduction_spin_splitting_coefficient_α_eV_Å": 0}, "ground_state": {"method": "r²SCAN+rVV10", "program": "dft", "energy_above_hull_meV_per_atom": 0, "magnetic_order": "none"}, "notes_on_the_results": {"notes": ["Without the coupling, neither edge is a threefold level that lies clear of the other bands, so no split-off energy is given."]}, "run_times": {"this_property": ["r²SCAN single point (34 atoms, 12 k-points): 25 s on 4 vCPUs (AMD EPYC).", "r²SCAN single point (34 atoms, 50 k-points): 26 s on 16 vCPUs (AMD EPYC).", "r²SCAN single point with band energies, 3 runs (34 atoms, 12 k-points): from 15 s (bands at 22 k-points) to 36 s (bands at 52 k-points) on 16 vCPUs (AMD EPYC), summing to 67 s.", "r²SCAN+SOC single point with band energies (34 atoms, 12 k-points, with a search for the band edges over many further k-points): 39 s on 16 vCPUs (AMD EPYC).", "Together these used 37 vCPU-minutes."]}}